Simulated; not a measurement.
{"formula": "YPdGe2", "space_group": "Immm", "property": "orbital make-up of the electronic states", "method": {"name": "r²SCAN, with Löwdin's projections of the states", "program": "our DFT code", "known_error": "In our tests on 61 crystals, our DFT code and VASP agreed within 0.05 eV on a centre and 1 point on a share nine times in ten, but another choice of orbitals often changes a share by 10 to 60% of itself, and typically moves a centre by 0.1 eV, or by 0.3 for an early metal's d and 0.7 for a metal's p."}, "notes": ["Our DFT code projects the states on free atoms' orbitals, made orthogonal by Löwdin's method, and our own script averages over energy, so counts and shares are approximate.", "A shell's centre is the mean energy of the middle 80% of its filled states, over all its element's atoms, and its marks are the means around their 10% and 90% points. Its count includes its share of the bonds, so a formally empty shell has one too.", "Energies are from the Fermi level, and states are counted down to −12 eV, or −17 for Y 4d, Ge 4s and Ge 4p. A shell may have gaps between its marks, so its centre is a mean and needn't be a level. Weight in a distant band can pull a mark far out, and the centre too.", "Densities of states are of both spins, and are converged to about 5%, except beside narrow peaks and in dips. Those at the Fermi level are averaged over about 0.1 eV, so beside a steep edge they take in its tail.", "The rest of the states lies in shells that aren't named, such as most elements' outer s, or in no orbital, as between the atoms. Most metals' empty p shells aren't projected on, so their neighbours' counts and shares take in part of that weight.", "The d shell of Y is wide enough to take in part of the neighbours' states, so its weight in the filled states and at the Fermi level can be too high."], "caution": "The crystal's structure or ground state is in some doubt; see the notes after the results.", "values": {"filled_shells": {"Y 4d": {"electrons_per_atom": 2.1, "centre_eV": -2.79, "lower_mark_eV": -8.4, "upper_mark_eV": -0.5}, "Pd 4d": {"electrons_per_atom": 9.2, "centre_eV": -4.18, "lower_mark_eV": -5.7, "upper_mark_eV": -2.4}, "Ge 4s": {"electrons_per_atom": 1.4, "centre_eV": -8.99, "lower_mark_eV": -11.1, "upper_mark_eV": -3.4}, "Ge 4p": {"electrons_per_atom": 2.8, "centre_eV": -3.38, "lower_mark_eV": -7.0, "upper_mark_eV": -0.9}}, "states_at_the_fermi_level_per_eV_per_atom": 0.33, "mean_states_per_eV_per_atom_in_ranges_from_the_fermi_level": {"−1.5 to 0 eV": 0.41, "−0.3 to 0 eV": 0.3, "0 to 0.3 eV": 0.33, "0 to 1.5 eV": 0.34}, "shares_at_the_fermi_level_percent": {"Ge 4p": 38, "Y 4d": 36, "Pd 4d": 14, "Ge 4s": 6, "the rest": 6}, "states_at_the_fermi_level_per_eV_per_atom_of_its_element": {"Y 4d": 0.48, "Pd 4d": 0.19, "Ge 4s": 0.04, "Ge 4p": 0.25}}, "structure": {"cell": {"a": 4.307, "b": 8.72, "c": 16.439}, "sites": [["Y", "4g", 0, 0.242, 0], ["Y", "4i", 0, 0, 0.2008], ["Pd", "8l", 0, 0.2488, 0.3521], ["Ge", "4i", 0, 0, 0.4264], ["Ge", "4j", 0.5, 0, 0.0737], ["Ge", "8l", 0, 0.35, 0.1988]], "relaxed_in": "r²SCAN", "starting_structure": "a calculated one from the Materials Project"}, "ground_state": {"method": "r²SCAN", "program": "our DFT code", "energy_above_hull_meV_per_atom": 6, "magnetic_order": "none"}, "notes_on_the_results": {"notes": ["Within 1.5 eV of the Fermi level the density of states, per eV and atom and averaged over about 0.1 eV, is highest (0.56) at −1.40 eV. Within 1.5 eV of the Fermi level it is lowest (0.28) at +0.55 eV.", "The remaining notes are on the crystal's structure and ground state.", "Learned potentials relaxed some other structures of this formula and put them higher, and DFT didn't calculate them, so one may still be lower."]}, "run_times": {"this_property": ["Our DFT code, r²SCAN single point with density of states (16 atoms, 9×9×9 k-mesh, 16×16×16 k-mesh for the density of states): 2.8 min on 16 vCPUs (AMD EPYC)."]}}